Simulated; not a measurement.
{"formula": "AgBi2CuO2S2", "space_group": "P-4m2", "property": "electronic permittivity and Born charges", "method": {"name": "HSE06 perturbation theory, with the ions held, on the structure from r²SCAN", "program": "dft", "known_error": "In our tests of HSE06 on 19 crystals without moments, the electronic permittivity was typically 2% from the measured one, and at worst 35% too low."}, "notes": ["The indices and the reflectance, at normal incidence, hold well below the gap and above the vibrations, and the polarisability is by Clausius and Mossotti's relation. A single permittivity is a mean over directions, and the single index and the reflectance follow from the mean electronic permittivity. The principal indices are listed lowest first, and the birefringence is their spread.", "Tensors have x along a and y in the plane of a and b, and a Born tensor is that of the atom at its site's listed position, with a row for each direction of the field. An element's sites are numbered in the structure's order.", "The remaining notes are on the crystal's structure and ground state.", "r²SCAN binds monovalent Cu in oxides too weakly against divalent Cu and the metal, by about 0.1 eV for each Cu atom in our test against measurement. So it makes Cu₂O unstable against CuO and Cu, though the real one is stable.", "The ground state's two gaps alone don't show whether spin–orbit coupling has inverted the bands.", "r²SCAN puts Cu's and Ag's filled d levels too high, so such a compound's gap is typically 0.6 to 1.1 eV too narrow, and can close.", "With spin–orbit coupling a gap in r²SCAN is usually too narrow, unless the bands are inverted, so it needn't be nearer the real one than the gap without."], "caution": "Some of these results are doubtful; see the notes after them.", "values": {"electronic_permittivity": 9.06, "refractive_index": 3.01, "principal_refractive_indices": [2.906, 3.059, 3.059], "birefringence": 0.153, "reflectance_below_the_gap": 0.251, "electronic_polarisability_Å3_per_formula_unit": 23.7, "electronic_permittivity_tensor": [[9.36, 0, 0], [0, 9.36, 0], [0, 0, 8.45]], "born_charges_e": [{"site": "Ag", "mean": 1.07, "tensor": [[1.06, 0, 0], [0, 1.06, 0], [0, 0, 1.08]]}, {"site": "Bi", "mean": 5.74, "tensor": [[5.94, 0, 0], [0, 5.93, 0], [0, 0, 5.34]]}, {"site": "Cu", "mean": 1.23, "tensor": [[1.23, 0, 0], [0, 1.23, 0], [0, 0, 1.24]]}, {"site": "O1", "mean": -3.8, "tensor": [[-3.82, 0, 0], [0, -3.82, 0], [0, 0, -3.76]]}, {"site": "O2", "mean": -3.8, "tensor": [[-3.81, 0, 0], [0, -3.81, 0], [0, 0, -3.79]]}, {"site": "S", "mean": -3.09, "tensor": [[-3.33, 0, 0], [0, -3.21, 0], [0, 0, -2.73]]}]}, "structure": {"cell": {"a": 3.895, "c": 8.968}, "sites": [["Ag", "1a", 0, 0, 0], ["Bi", "2g", 0, 0.5, 0.3595], ["Cu", "1b", 0.5, 0.5, 0], ["O", "1c", 0.5, 0.5, 0.5], ["O", "1d", 0, 0, 0.5], ["S", "2g", 0, 0.5, 0.8153]], "relaxed_in": "r²SCAN", "starting_structure": "a calculated one from the Open Quantum Materials Database"}, "ground_state": {"method": "r²SCAN", "program": "dft", "energy_above_hull_meV_per_atom": 38, "magnetic_order": "none"}, "notes_on_the_results": {"notes": ["Those differ slightly, which adds to the error of any difference between the runs, and can by itself fail a check.", "The field's k-mesh was a little too coarse. So HSE06's response is corrected by two thirds of the change that r²SCAN shows from that mesh to a converged one, since HSE06's electronic permittivity changed by about that share in our tests. Uncorrected, the mean electronic permittivity is 8.74.", "Where the gap without exact exchange is narrow or closed, as it is here, HSE06's electronic permittivity can be far off. In our test on PbS, as HSE06 relaxed it, it was 24% too low.", "Spin–orbit coupling may invert the bands, and these values, which leave it out, could then be far off.", "The structure's stability wasn't tested in HSE06. In r²SCAN a vibration at Γ is imaginary, at 96i cm⁻¹."]}, "run_times": {"this_property": ["HSE06 single point (8 atoms, 64 k-points): 25 s on 16 vCPUs (Intel Xeon).", "HSE06 DFPT permittivity and Born charges with their ground state (8 atoms, 64 k-points): 3.5 min on 16 vCPUs (AMD EPYC).", "r²SCAN DFPT permittivity and Born charges with their ground state (8 atoms, 64 k-points): 1.9 min on 4 vCPUs (Intel Xeon).", "r²SCAN DFPT permittivity and Born charges with their ground state (8 atoms, 192 k-points, further k-points of its own for the field's response): 21 s on 16 vCPUs (AMD EPYC).", "Together these used 76 vCPU-minutes."]}}